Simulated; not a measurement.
{"formula": "PtSnSe4", "space_group": "P2/m", "property": "infrared spectrum", "method": {"name": "r²SCAN+rVV10, from the harmonic vibrations at Γ and the Born charges, with the response to a field in r²SCAN", "program": "dft", "known_error": "In our tests of r²SCAN on 200 measured infrared and Raman lines of 41 crystals, half of the frequencies were within 1.6% and nine in ten within 7%, soft ones worst, but no intensity was compared with a measurement."}, "notes": ["By symmetry, the optical modes are 4Ag + 2Bg, seen in Raman spectra alone; and 3Au + 6Bu, seen in infrared spectra alone.", "Only a few kinds of bond are examined in naming a mode's motion, so it may also stretch others.", "The lines are at their harmonic, transverse frequencies. Stability away from Γ wasn't calculated. Intensities are areas, averaged over directions and for a mole of the formula as it's written. A relative one has the largest as 100, and is null where symmetry forbids the line. Brackets give the direction of the field that is absorbed. Only the main shares of the kinetic energy are given.", "The values leave out spin–orbit coupling."], "caution": "Some of these results are doubtful; see the notes after them.", "values": {"infrared_active_lines": 9, "strongest_line_cm-1": 135, "its_intensity_km_per_mol": 224, "total_intensity_km_per_mol": 908, "highest_polar_longitudinal_frequency_cm-1": 235, "lines": [{"frequency_cm-1": 86, "symmetry": "Bu (⊥ b)", "relative_intensity": 2, "raman_active": false, "kinetic_energy": "Se 40%, Sn 36%, Pt 24%"}, {"frequency_cm-1": 88, "symmetry": "Au (∥ b)", "relative_intensity": 35, "raman_active": false, "kinetic_energy": "Sn 47%, Se 32%, Pt 20%"}, {"frequency_cm-1": 131, "symmetry": "Bg", "relative_intensity": null, "raman_active": true, "kinetic_energy": "Se 100%", "motion": "stretches Sn–Se"}, {"frequency_cm-1": 135, "symmetry": "Bu (⊥ b)", "relative_intensity": 100, "raman_active": false, "kinetic_energy": "Se 54%, Sn 40%"}, {"frequency_cm-1": 159, "symmetry": "Ag", "relative_intensity": null, "raman_active": true, "kinetic_energy": "Se 100%"}, {"frequency_cm-1": 167, "symmetry": "Bg", "relative_intensity": null, "raman_active": true, "kinetic_energy": "Se 100%", "motion": "stretches Pt–Se"}, {"frequency_cm-1": 171, "symmetry": "Au (∥ b)", "relative_intensity": 96, "raman_active": false, "kinetic_energy": "Se 64%, Sn 34%", "motion": "stretches Sn–Se"}, {"frequency_cm-1": 174, "symmetry": "Ag", "relative_intensity": null, "raman_active": true, "kinetic_energy": "Se 100%"}, {"frequency_cm-1": 185, "symmetry": "Bu (⊥ b)", "relative_intensity": 38, "raman_active": false, "kinetic_energy": "Se 44%, Pt 42%", "motion": "stretches Pt–Se"}, {"frequency_cm-1": 191, "symmetry": "Ag", "relative_intensity": null, "raman_active": true, "kinetic_energy": "Se 100%", "motion": "stretches Sn–Se"}, {"frequency_cm-1": 206, "symmetry": "Ag", "relative_intensity": null, "raman_active": true, "kinetic_energy": "Se 100%", "motion": "stretches Pt–Se"}, {"frequency_cm-1": 206, "symmetry": "Au (∥ b)", "relative_intensity": 47, "raman_active": false, "kinetic_energy": "Se 53%, Pt 47%", "motion": "stretches Pt–Se"}, {"frequency_cm-1": 210, "symmetry": "Bu (⊥ b)", "relative_intensity": 5, "raman_active": false, "kinetic_energy": "Se 56%, Pt 32%", "motion": "stretches Pt–Se and Sn–Se"}, {"frequency_cm-1": 221, "symmetry": "Bu (⊥ b)", "relative_intensity": 80, "raman_active": false, "kinetic_energy": "Se 55%, Sn 43%", "motion": "stretches Sn–Se"}, {"frequency_cm-1": 234, "symmetry": "Bu (⊥ b)", "relative_intensity": 2, "raman_active": false, "kinetic_energy": "Se 51%, Pt 32%, Sn 17%", "motion": "stretches Pt–Se and Sn–Se"}]}, "structure": {"cell": {"a": 6.519, "b": 3.78, "c": 5.784, "beta": 91.2}, "sites": [["Pt", "1a", 0, 0, 0], ["Sn", "1e", 0.5, 0.5, 0], ["Se", "2m", 0.3171, 0, 0.2601], ["Se", "2n", 0.1432, 0.5, 0.763]], "relaxed_in": "r²SCAN+rVV10", "starting_structure": "a calculated one from the Open Quantum Materials Database"}, "ground_state": {"method": "r²SCAN+rVV10", "program": "dft", "energy_above_hull_meV_per_atom": 13, "magnetic_order": "none"}, "notes_on_the_results": {"notes": ["The second strongest line, at 171 cm⁻¹, is 96% as strong as the strongest, so a small error could make them change places.", "The Born charges, as means over directions and each element's atoms, are 0.73 for Pt, 4.15 for Sn and −1.22 for Se. A line's dipole needn't follow from the mean Born charges, since their principal values run from −0.31 to 2.32 for Pt, from 1.41 to 6.03 for Sn and from −2.51 to 0.43 for Se.", "The remaining notes are on the crystal's structure and ground state.", "The crystal's relaxation moved far from the starting structure.", "The crystal lies 13 meV per atom above another structure of this formula, one from our own calculations in space group P-1.", "At its size, the gap in r²SCAN+rVV10 is typically 20 to 40% too narrow, by our tests, and can be under half the real one."]}, "run_times": {"this_property": ["r²SCAN+rVV10 finite-difference Γ-point phonons with their ground state (6 atoms, 168 k-points): 44 s on 16 vCPUs (Intel Xeon).", "r²SCAN DFPT permittivity and Born charges with their ground state (6 atoms, 168 k-points, 672-point k-mesh for the density and further k-points of its own for the field's response): 69 s on 16 vCPUs (AMD EPYC).", "Together these used 30 vCPU-minutes."]}}